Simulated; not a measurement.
{"formula": "Ba2IrO4", "space_group": "P4/mmm", "property": "orbital make-up of the electronic states", "method": {"name": "r²SCAN, with Löwdin's projections of the states", "program": "our DFT code", "known_error": "In our tests on 61 crystals, our DFT code and VASP agreed within 0.05 eV on a centre and 1 point on a share nine times in ten, but another choice of orbitals often changes a share by 10 to 60% of itself, and typically moves a centre by 0.1 eV, or by 0.3 for an early metal's d and 0.7 for a metal's p."}, "notes": ["Our DFT code projects the states on free atoms' orbitals, made orthogonal by Löwdin's method, and our own script averages over energy, so counts and shares are approximate.", "A shell's centre is the mean energy of the middle 80% of its filled states, over all its element's atoms, and its marks are the means around their 10% and 90% points. Its count includes its share of the bonds, so a formally empty shell has one too.", "What a shell has below the lowest energy that is counted, as in the 2s bands of N, O and F, is left out, so its count can be short.", "Energies are from the valence-band top, and states are counted down to −12 eV, or −17 for Ba 5p. A shell may have gaps between its marks, so its centre is a mean and needn't be a level. Weight in a distant band can pull a mark far out, and the centre too.", "The shares of the highest filled and the lowest empty state are means over any states that are degenerate with them. Those within 0.3 eV can differ, since a flatter band nearby can outweigh that state.", "The rest of the states lies in shells that aren't named, such as most elements' outer s, or in no orbital, as between the atoms. Most metals' empty p shells aren't projected on, so their neighbours' counts and shares take in part of that weight.", "The empty d shell of Ba is projected on for the shares, and not for the counts.", "The d shell of Ba is wide enough to take in part of the neighbours' states, so its weight in the filled states can be too high.", "These states are calculated without spin–orbit coupling, which would split Ba 5p and Ir 5d.", "The remaining notes are on the crystal's structure and ground state.", "With spin–orbit coupling a gap in r²SCAN is usually too narrow, so it needn't be nearer the real one than the gap without.", "The magnetic orders were compared without spin–orbit coupling, which is strong on Ir, and can change which is lowest.", "r²SCAN can choose the wrong magnetic order, or give one to a crystal that really has none."], "caution": "The crystal's structure or ground state is in some doubt; see the notes after the results.", "structure": {"cell": {"a": 6.075, "c": 3.635}, "sites": [["Ba", "2e", 0, 0.5, 0.5], ["Ir", "1a", 0, 0, 0], ["O", "4j", 0.2221, 0.2221, 0]], "relaxed_in": "r²SCAN", "starting_structure": "a calculated one from the Alexandria database"}, "values": {"filled_shells": {"Ba 5p": {"electrons_per_atom": 5.9, "centre_eV": -11.86, "lower_mark_eV": -12.2, "upper_mark_eV": -11.0}, "Ir 5d": {"electrons_per_atom": 6.6, "centre_eV": -3.72, "lower_mark_eV": -6.0, "upper_mark_eV": -0.5}, "O 2p": {"electrons_per_atom": 5.0, "centre_eV": -3.01, "lower_mark_eV": -5.6, "upper_mark_eV": -1.2}}, "shares_within_0.3_eV_of_the_valence_band_top_percent": {"O 2p": 48, "Ir 5d": 43, "Ba 5d": 5, "the rest": 4}, "shares_within_0.3_eV_of_the_conduction_band_bottom_percent": {"Ir 5d": 53, "O 2p": 40, "Ba 5d": 5, "the rest": 2}, "shares_of_the_highest_filled_state_percent": {"O 2p": 47, "Ir 5d": 46, "Ba 5d": 5, "the rest": 1}, "shares_of_the_lowest_empty_state_percent": {"Ir 5d": 54, "O 2p": 36, "Ba 5d": 7, "the rest": 2}}, "ground_state": {"method": "r²SCAN", "program": "our DFT code", "energy_above_hull_meV_per_atom": 20, "magnetic_order": "antiferromagnetic"}, "notes_on_the_results": {"notes": ["The highest energy at which Ba 5p holds most of the states is −11.20 eV, and the next band begins 4.85 eV above that.", "The remaining notes are on the crystal's structure and ground state.", "Another structure of this formula, one built by analogy with a form of Sr₂IrO₄, in space group I4_1/acd, lies 8 meV per atom below the crystal.", "Another structure of this formula, one from the Materials Project in space group I4/mmm, lies 6 meV per atom below the crystal.", "Without a U, the gap in r²SCAN of a compound with moments on an open d shell can be several times too narrow."]}, "run_times": {"this_property": ["Our DFT code, r²SCAN single point with density of states, 2 runs (14 atoms, 4×4×4 k-mesh, 648-point k-mesh for the density of states, spin-polarised): 17 to 20 s each on 16 vCPUs (AMD EPYC).", "Of these, the runs added for the analysis of the shells (methods run: r²SCAN) used 5.3 vCPU-minutes.", "Of these, the runs added for the analysis of the band edges (methods run: r²SCAN) used 4.5 vCPU-minutes.", "A calculation may also rest on runs that weren't added for it."]}}